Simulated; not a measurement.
{"formula": "Cs4Ca3PuCl12", "space_group": "Im-3m", "property": "relaxed structure and formation energy", "method": {"name": "r²SCAN+rVV10", "program": "dft", "known_error": "On compounds of Pa to Cm in our tests, with or without rVV10, it missed over 50 measured formation enthalpies by 0.07 to 0.08 eV per atom and 147 volumes by 2.2% on average."}, "notes": ["A learned potential took the relaxation's first steps, and DFT finished it. No distortion of lower symmetry was looked for, except any that an order of spins or orbitals brings, so the crystal may be unstable against one.", "The values with spin–orbit coupling rest on a further run, with no atom moved and the spins started along c. All the others leave it out. With Pa to Cm we haven't tested the coupling's effect on the formation energy against measurement, and it can differ much between functionals and between programs.", "The hull is built from a list of measured and predicted phases of these elements, in the same method. Most of those were relaxed by a learned potential and then loosely by DFT, which in a few left the potential's cell as it was.", "In our tests the cohesive energies of Th to Cm missed by up to 1 eV per atom.", "The density takes Pu's mass number as 244.", "A label such as Cl1 counts that element's sites, in the structure's order.", "The formation energy is relative to bcc Cs, fcc Ca, distorted δ-Pu (not its usual form, antiferromagnetic in r²SCAN+rVV10, unlike the real metal) and Cl₂ molecules.", "Our list of phases has no other structure of this formula, so none was compared.", "A partly filled 5f shell has several states in r²SCAN, and a calculation can end in one that is up to 0.1 eV per atom above the lowest, with another gap and another ranking of the magnetic orders. In our tests, r²SCAN put plutonium's dihalides, Pu₂Cl₅ and Pu₂Br₅ 50 to 150 meV per atom below mixtures of the metal and the trihalide. That is doubtful, since a study of the phase diagram of Pu and PuCl₃ found no lower chloride (Los Alamos report LADC-5728).", "The moments on plutonium are the spins alone, without the orbital moment, which opposes the spin and is usually as large or larger. The real moments on plutonium, and their order, may be quite different, or they may vanish. With five 5f electrons plutonium's real moment is about 1 μB at most, and with six it is zero, so a larger spin here doesn't mean a larger real moment.", "Plutonium has no stable isotope, so this crystal is radioactive.", "Its two gaps alone don't show whether spin–orbit coupling has inverted the bands.", "With spin–orbit coupling a gap in r²SCAN+rVV10 is usually too narrow, unless the bands are inverted, so it needn't be nearer the real one than the gap without.", "r²SCAN+rVV10 can choose the wrong magnetic order, or give one to a crystal that really has none."], "caution": "Some of these results are doubtful; see the notes after them.", "values": {"formation_energy_eV_per_atom": -2.586, "energy_above_hull_meV_per_atom": 17, "cohesive_energy_eV_per_atom": 4.05, "band_gap_eV": 0.59, "density_g_per_cm3": 3.44, "volume_Å3_per_atom": 31.92, "magnetic_order": "ferromagnetic", "kind_of_order_is_decided_in_this_method": false, "net_moment_μB_per_formula_unit": 6.0, "formation_energy_with_spin_orbit_eV_per_atom": -2.569, "band_gap_with_spin_orbit_eV": 0.24, "dimensions_of_bonding": 3, "is_polar": false, "nearest_neighbours_Å": {"Ca–Cl": 2.65, "Pu–Cl": 2.78, "Cs–Cl": 3.84}, "neighbours": {"Cs": "12 Cl at 3.84 Å [CsCl₁₂ cuboctahedron]", "Ca": "6 Cl (2 at 2.65 and 4 at 2.71 Å) [CaCl₆ octahedron]", "Pu": "6 Cl at 2.78 Å [PuCl₆ octahedron]", "Cl1": "2 Ca at 2.71 Å (180° apart) and 4 Cs at 3.84 Å", "Cl2": "1 Ca at 2.65 Å, 1 Pu at 2.78 Å and 4 Cs at 3.84 Å"}, "lowest_mixture_of_other_formulas": [{"formula": "CsCaCl3", "space_group": "Pm-3m", "share_of_atoms": 0.75, "formation_energy_eV_per_atom": -2.691, "structure_is_from": "the Materials Project"}, {"formula": "Pu2Cl5", "space_group": "C2/c", "share_of_atoms": 0.14, "formation_energy_eV_per_atom": -2.505, "structure_is_from": "OQMD"}, {"formula": "CsCl", "space_group": "Pm-3m", "share_of_atoms": 0.1, "formation_energy_eV_per_atom": -2.341, "structure_is_from": "the Materials Project"}, {"formula": "Pu", "share_of_atoms": 0.01}], "energy_above_that_mixture_meV_per_atom": 17}, "structure": {"cell": {"a": 10.848}, "sites": [["Cs", "8c", 0.25, 0.25, 0.25], ["Ca", "6b", 0, 0.5, 0.5], ["Pu", "2a", 0, 0, 0], ["Cl", "12d", 0.25, 0, 0.5], ["Cl", "12e", 0.2559, 0, 0]], "relaxed_in": "r²SCAN+rVV10", "before_relaxation": {"source": "a calculated one from the Alexandria database", "space_group": "Im-3m", "cell": {"a": 11.03}, "sites": [["Cs", "8c", 0.25, 0.25, 0.25], ["Ca", "6b", 0, 0.5, 0.5], ["Pu", "2a", 0, 0, 0], ["Cl", "12d", 0.25, 0, 0.5], ["Cl", "12e", 0.2548, 0, 0]]}}, "notes_on_the_results": {"notes": ["Through its 6 Cl, Ca shares corners with 4 Ca (Ca–Cl–Ca 180°) and 2 Pu. Through its 6 Cl, Pu shares corners with 6 Ca. That count leaves out Cs.", "The magnetic order is undecided, since the lowest states are too close to rank with confidence.", "The gap depends on the order: in r²SCAN+rVV10 and on the same k-points, another state, with opposed spins and no net moment, has a gap that is 0.08 eV wider.", "A distortion to a lower symmetry shifts atoms by up to 0.02 Å, which is averaged out in the structure that is given.", "Whether the band gap is direct is left open, since the calculated cell is nearly 4 copies of a smaller one, whose bands it folds together. r²SCAN puts the filled 5f levels of plutonium too high and the empty ones too low, so the real gap may be much wider than r²SCAN's, as it was by 1.5 to 2 eV in our tests of three dioxides."]}, "run_times": {"relaxation_and_ground_state": ["The learned potential PET-OMat, first guess at the structure, which DFT may not use (20 atoms): 8 s on 4 vCPUs (Intel Xeon).", "r²SCAN+rVV10 single point, 5 runs (20 atoms, spin-polarised): from 66 s (3×3×3 k-mesh, light settings) to 1.8 min (3×3×3 k-mesh) on 4 vCPUs (Intel Xeon), summing to 7.4 min.", "r²SCAN+rVV10 single point, 14 runs (spin-polarised): from 15 s (20 atoms, 3×3×3 k-mesh, light settings) to 2.4 min (40 atoms, 16 k-points, light settings) on 16 vCPUs, summing to 14 min.", "r²SCAN+rVV10 relaxation, 2 runs (20 atoms, spin-polarised): 1.7 min (4×4×4 k-mesh, 4 steps) and 3.0 min (3×3×3 k-mesh, 6 steps) on 16 vCPUs (Intel Xeon).", "r²SCAN+rVV10 single point with band energies, 3 runs (20 atoms, spin-polarised): from 35 s (3×3×3 k-mesh, bands at 14 k-points) to 89 s (4×4×4 k-mesh, bands at 32 k-points) on 16 vCPUs (Intel Xeon), summing to 3.4 min.", "r²SCAN+rVV10+SOC single point with band energies, 2 runs (20 atoms, 3×3×3 k-mesh): 32 min (bands at 14 k-points) and 35 min (with a search for the band edges over many further k-points) on 16 vCPUs (Intel Xeon).", "Together these used 24 vCPU-hours."]}}